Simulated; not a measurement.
{"formula": "Hf8Co2Pt", "space_group": "C2/m", "property": "relaxed structure and formation energy", "method": {"name": "r²SCAN", "program": "dft", "known_error": "On alloys and other crystals with few anions or none in our tests, it missed measured formation enthalpies by 0.05 eV per atom and volumes by 1.5% on average. Its competing phases and elements may have used any of our builds. Put on one zero, their energies agreed within 0.13 meV per atom in nine of ten, but about one magnetic run in fifty ended in another state."}, "notes": ["A learned potential took the relaxation's first steps, and DFT finished it. No distortion of lower symmetry was looked for, except any that an order of spins or orbitals brings, so the crystal may be unstable against one.", "The values with spin–orbit coupling rest on a further run, with no atom moved. All the others leave it out.", "The hull is built from a list of measured and predicted phases of these elements, in the same method. Most of those were relaxed by a learned potential and then loosely by DFT, which in a few left the potential's cell as it was.", "In our tests the cohesive energies of 22 transition metals missed by 0.4 eV per atom on average, and a compound carries its elements' errors in proportion.", "The states at the Fermi level are averaged over about 0.1 eV.", "A label such as Hf1 counts that element's sites, in the structure's order.", "The formation energy is relative to hcp Hf, ferromagnetic fcc Co (lower in r²SCAN than its usual form) and fcc Pt.", "Our list of phases has no other structure of this formula, so none was compared.", "r²SCAN puts the magnetic metals Cr, Fe and Co too low in energy beside many of their compounds, so one that has been made can seem unstable, most of all where that element is among its competing phases. In our tests, the formation energies of CoSb, Co₂P, Zr₂Co, HfCo₂, FeGe, FeSi and Cr₃Si lay about 0.1 to 0.2 eV per atom above measured ones, but those of Pt's alloys with Cr or Fe (CrPt₃, FePt, FePt₃ and Fe₃Pt) lay about as far below."], "structure": {"cell": {"a": 16.534, "b": 4.556, "c": 6.025, "beta": 109.94}, "sites": [["Hf", "4i", 0.0933, 0, 0.4811], ["Hf", "4i", 0.1784, 0, 0.0059], ["Hf", "4i", 0.2983, 0, 0.6486], ["Hf", "4i", 0.4702, 0, 0.2332], ["Co", "4i", 0.3309, 0, 0.2673], ["Pt", "2a", 0, 0, 0]], "relaxed_in": "r²SCAN", "before_relaxation": {"source": "a calculated one from the Alexandria database", "space_group": "C2/m", "cell": {"a": 16.63, "b": 4.57, "c": 6.034, "beta": 109.56}, "sites": [["Hf", "4i", 0.0933, 0, 0.4808], ["Hf", "4i", 0.1782, 0, 0.0073], ["Hf", "4i", 0.2968, 0, 0.6472], ["Hf", "4i", 0.4705, 0, 0.2328], ["Co", "4i", 0.3306, 0, 0.2646], ["Pt", "2a", 0, 0, 0]]}}, "values": {"formation_energy_eV_per_atom": -0.269, "energy_above_hull_meV_per_atom": 112, "cohesive_energy_eV_per_atom": 6.27, "band_gap_eV": 0.0, "states_at_fermi_level_per_eV_per_atom": 0.55, "unenhanced_sommerfeld_coefficient_mJ_per_K2_per_mol_of_atoms": 1.31, "density_g_per_cm3": 13.55, "volume_Å3_per_atom": 19.39, "magnetic_order": "none", "formation_energy_with_spin_orbit_eV_per_atom": -0.273, "band_gap_with_spin_orbit_eV": 0.0, "states_at_fermi_level_with_spin_orbit_per_eV_per_atom": 0.57, "dimensions_of_bonding": 3, "is_polar": false, "nearest_neighbours_Å": {"Hf–Co": 2.38, "Hf–Pt": 2.78}, "neighbours": {"Hf1": "1 Pt at 2.78 Å, 2 Co at 2.79 Å and 10 Hf at 2.99 to 3.59 Å", "Hf2": "3 Co (1 at 2.48 and 2 at 2.78 Å), 1 Pt at 2.94 Å and 10 Hf at 2.99 to 3.70 Å", "Hf3": "4 Co (1 at 2.53, 2 at 3.28 and 1 at 3.58 Å) and 11 Hf at 3.00 to 3.70 Å", "Hf4": "1 Co at 2.38 Å, 2 Pt at 2.81 Å and 10 Hf at 3.02 to 3.70 Å [1 more Co at 3.62 Å]", "Co": "9 Hf (7 at 2.38 to 2.79 and 2 at 3.28 Å)", "Pt": "8 Hf (2 at 2.78, 4 at 2.81 and 2 at 2.94 Å) [cube]"}, "lowest_mixture_of_other_formulas": [{"formula": "HfCo", "space_group": "Pm-3m", "share_of_atoms": 0.364, "formation_energy_eV_per_atom": -0.412, "structure_is_from": "the Materials Project"}, {"formula": "Hf", "share_of_atoms": 0.364}, {"formula": "Hf2Pt", "space_group": "Fd-3m", "share_of_atoms": 0.273, "formation_energy_eV_per_atom": -0.846, "structure_is_by_analogy": true}], "energy_above_that_mixture_meV_per_atom": 112}, "notes_on_the_results": {"notes": ["No lower state came from starting with parallel or opposed spins."]}, "run_times": {"relaxation_and_ground_state": ["The learned potential PET-OMat, first guess at the structure, which DFT may not use (11 atoms): 13 s on 4 vCPUs (AMD EPYC).", "r²SCAN single point, 4 runs (11 atoms): from 45 s (240 k-points, light settings) to 64 s (243 k-points, light settings) on 4 vCPUs (Intel Xeon), summing to 3.5 min.", "r²SCAN single point, 10 runs: from 16 s (11 atoms, 288 k-points, light settings) to 1.7 min (22 atoms, 144 k-points, spin-polarised, light settings) on 16 vCPUs (Intel Xeon), summing to 8.0 min.", "r²SCAN relaxation (11 atoms, 200 k-points, 7 steps): 40 s on 16 vCPUs (Intel Xeon).", "r²SCAN single point with band energies (11 atoms, 243 k-points, bands at 338 k-points): 40 s on 16 vCPUs (Intel Xeon).", "r²SCAN single point with density of states (11 atoms, 100 k-points, 800-point k-mesh for the density of states): 16 s on 16 vCPUs (Intel Xeon).", "r²SCAN+SOC single point with density of states (11 atoms, 100 k-points, 800-point k-mesh for the density of states): 81 s on 16 vCPUs (Intel Xeon).", "Together these used 3.2 vCPU-hours."]}}